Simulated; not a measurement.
{"formula": "In2SiS3", "space_group": "P-1", "property": "relaxed structure and formation energy", "method": {"name": "r²SCAN+rVV10", "program": "dft", "known_error": "On compounds with a large volume per atom in our tests, it missed measured formation enthalpies by 0.06 eV per atom and volumes by 1.7% on average. Its competing phases and elements may have used one too. Put on one zero, their energies agreed within 0.13 meV per atom in nine of ten, but about one magnetic run in fifty ended in another state."}, "notes": ["The hull is built from a list of measured and predicted phases of these elements, in the same method. Most of those were relaxed by a learned potential and then loosely by DFT, which in a few left the potential's cell as it was.", "A label such as In1 counts that element's sites, in the structure's order.", "The formation energy is relative to fcc In, diamond Si and orthorhombic S₈.", "Our list of phases has no other structure of this formula, so none was compared."], "caution": "Some of these results are doubtful; see the notes after them.", "values": {"formation_energy_eV_per_atom": -0.576, "energy_above_hull_meV_per_atom": 83, "cohesive_energy_eV_per_atom": 3.8, "band_gap_eV": 0.8, "gap_is_direct": false, "least_direct_gap_eV": 0.87, "density_g_per_cm3": 3.91, "volume_Å3_per_atom": 25.04, "magnetic_order": "none", "dimensions_of_bonding": 3, "is_polar": false, "nearest_neighbours_Å": {"Si–S": 2.09, "In–S": 2.82}, "neighbours": {"In1": "6 S at 2.91 to 3.53 Å and 1 In at 3.32 Å [1 more S at 3.71 Å]", "In2": "3 S (1 at 2.82, 1 at 2.90 and 1 at 2.96 Å), 2 In at 3.32 and 3.57 Å and 1 Si at 3.45 Å", "Si": "4 S at 2.09 to 2.18 Å [SiS₄ tetrahedron, angles 97 to 114°]", "S1": "1 Si at 2.10 Å and 3 In (1 at 2.90, 1 at 2.91 and 1 at 3.10 Å)", "S2": "1 Si at 2.09 Å and 3 In (1 at 2.82, 1 at 2.96 and 1 at 3.14 Å)", "S3": "2 Si at 2.17 and 2.18 Å (83° apart) and 3 In (1 at 3.26, 1 at 3.49 and 1 at 3.53 Å)"}, "shortest_distances_of_other_pairs_Å": {"Si–Si": 2.88}, "lowest_mixture_of_other_formulas": [{"formula": "InS", "space_group": "Pnnm", "share_of_atoms": 0.667, "formation_energy_eV_per_atom": -0.706, "structure_is_from": "the Materials Project"}, {"formula": "SiS2", "space_group": "P2_1/c", "share_of_atoms": 0.25, "formation_energy_eV_per_atom": -0.753, "structure_is_from": "the Materials Project"}, {"formula": "Si", "share_of_atoms": 0.083}], "energy_above_that_mixture_meV_per_atom": 83}, "structure": {"cell": {"a": 6.379, "b": 6.73, "c": 8.462, "alpha": 107.47, "beta": 94.14, "gamma": 116.65}, "sites": [["In", "2i", 0.0952, 0.361, 0.1767], ["In", "2i", 0.3612, 0.2504, 0.5639], ["Si", "2i", 0.4534, 0.0316, 0.1673], ["S", "2i", 0.1092, 0.9488, 0.2095], ["S", "2i", 0.279, 0.8249, 0.6094], ["S", "2i", 0.4385, 0.728, 0.9718]], "relaxed_in": "r²SCAN+rVV10", "before_relaxation": {"source": "a guess, made by putting other elements into another crystal's structure, and relaxing or resizing it with learned potentials", "space_group": "P-1", "cell": {"a": 6.493, "b": 6.75, "c": 8.256, "alpha": 110.41, "beta": 91.45, "gamma": 112.02}, "sites": [["In", "2i", 0.0578, 0.3723, 0.1756], ["In", "2i", 0.331, 0.2369, 0.5992], ["Si", "2i", 0.4542, 0.0601, 0.177], ["S", "2i", 0.1272, 0.9949, 0.2313], ["S", "2i", 0.2943, 0.7828, 0.5993], ["S", "2i", 0.4639, 0.7449, 0.9908]]}}, "notes_on_the_results": {"notes": ["DFT reaches this structure both by itself and after a learned potential has taken the relaxation's first steps. No distortion of lower symmetry was looked for, except any that an order of spins or orbitals brings, so the crystal may be unstable against one.", "The crystal's strongest bonds, judged by their lengths, formed layers before its relaxation, and now form a three-dimensional network. A bond that joins them, In–In, has shortened from 3.81 to 3.32 Å.", "The SiS₂ in the mixture lies 7 meV per atom below a measured form, which is in space group Ibam (COD 1010272).", "No moments survive from a start with parallel spins.", "The band gap is indirect, from a point near k = (0.43, −0.52, 0.07) to a point near k = (0.21, −0.52, 0.31). At their nearest, the two edges' k-points lie 0.28 Å⁻¹ apart. The least direct gap lies at a point near k = (0.36, −0.53, 0.18). Here k is in the reciprocal axes of the conventional cell.", "At its size, the gap in r²SCAN+rVV10 is typically 20 to 40% too narrow, by our tests, and can be under half the real one."]}, "run_times": {"relaxation_and_ground_state": ["The learned potential PET-MAD, first guess at the structure, which DFT may not use (12 atoms): 14 s on 4 vCPUs (Intel Xeon).", "r²SCAN+rVV10 single point, 2 runs (12 atoms, spin-polarised): 7 s (48 k-points) and 7 s (36 k-points) on 16 vCPUs (AMD EPYC).", "r²SCAN+rVV10 relaxation, 5 runs (12 atoms): from 4 s (3×3×3 k-mesh, 3 steps) to 20 s (80 k-points, 7 steps) on 16 vCPUs (AMD EPYC), summing to 65 s.", "r²SCAN+rVV10 single point with band energies, 3 runs (12 atoms, 90 k-points): from 8 s (bands at 15 k-points) to 15 s (bands at 252 k-points) on 16 vCPUs (AMD EPYC), summing to 32 s.", "Together these used 31 vCPU-minutes."]}}